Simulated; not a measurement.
{"formula": "Ca3Pm2UN6", "space_group": "C2/m", "property": "orbital make-up of the electronic states", "method": {"name": "r²SCAN, with Löwdin's projections of the states", "program": "our DFT code", "known_error": "In our tests on 61 crystals, our DFT code and VASP agreed within 0.05 eV on a centre and 1 point on a share nine times in ten, but another choice of orbitals often changes a share by 10 to 60% of itself, and typically moves a centre by 0.1 eV, or by 0.3 for an early metal's d and 0.7 for a metal's p."}, "notes": ["Our DFT code projects the states on free atoms' orbitals, made orthogonal by Löwdin's method, and our own script averages over energy, so counts and shares are approximate.", "A shell's centre is the mean energy of the middle 80% of its filled states, over all its element's atoms, and its marks are the means around their 10% and 90% points. Its count includes its share of the bonds, so a formally empty shell has one too.", "What a shell has below the lowest energy that is counted, as in the 2s bands of N, O and F, is left out, so its count can be short.", "Energies are from the valence-band top, and states are counted down to −12 eV. A shell may have gaps between its marks, so its centre is a mean and needn't be a level. Weight in a distant band can pull a mark far out, and the centre too.", "In reality the 5f states of U are much changed by spin–orbit coupling and by correlation, which are left out, so their figures are only a rough guide.", "The shares of the highest filled and the lowest empty state are means over any states that are degenerate with them. Those within 0.3 eV can differ, since a flatter band nearby can outweigh that state.", "The rest of the states lies in shells that aren't named, such as most elements' outer s, or in no orbital, as between the atoms. Most metals' empty p shells aren't projected on, so their neighbours' counts and shares take in part of that weight.", "The empty d shell of Ca is projected on for the shares, and not for the counts.", "The d shells of Ca, Pm and U are wide enough to take in part of the neighbours' states, so their weight in the filled states can be too high.", "The remaining notes are on the crystal's structure and ground state.", "Pm is calculated as trivalent, with its 4f electrons held in the core, so their moment and levels are left out. Its PAW file is pslibrary's, regenerated with an added f projector that was set by agreement with VASP.", "In our tests against measurement, r²SCAN bound U₂N₃ too strongly, by 0.12 to 0.15 eV per atom, though it had UN's formation energy right.", "The gap in r²SCAN is typically 20 to 30% too narrow, by our tests.", "With spin–orbit coupling a gap in r²SCAN is usually too narrow, so it needn't be nearer the real one than the gap without.", "The ground state's values with spin–orbit coupling are our DFT code's without it, plus the changes that VASP finds in r²SCAN, since our DFT code can't add it with our PAW files that hold 4f electrons in the core."], "caution": "The crystal's structure or ground state is in some doubt; see the notes after the results.", "structure": {"cell": {"a": 6.137, "b": 10.635, "c": 6.073, "beta": 109.79}, "sites": [["Ca", "2a", 0, 0, 0], ["Ca", "4g", 0, 0.3367, 0], ["Pm", "4h", 0, 0.1671, 0.5], ["U", "2d", 0, 0.5, 0.5], ["N", "4i", 0.2734, 0, 0.7172], ["N", "8j", 0.2253, 0.3493, 0.7244]], "relaxed_in": "r²SCAN", "starting_structure": "a calculated one from the Alexandria database"}, "values": {"filled_shells": {"Pm 5d": {"electrons_per_atom": 1.6, "centre_eV": -1.71, "lower_mark_eV": -6.2, "upper_mark_eV": -0.5}, "U 6d": {"electrons_per_atom": 2.0, "centre_eV": -2.25, "lower_mark_eV": -3.0, "upper_mark_eV": -1.3}, "U 5f": {"electrons_per_atom": 2.6, "centre_eV": -0.98, "lower_mark_eV": -3.1, "upper_mark_eV": -0.3}, "N 2p": {"electrons_per_atom": 4.2, "centre_eV": -1.3, "lower_mark_eV": -2.6, "upper_mark_eV": -0.3}}, "shares_within_0.3_eV_of_the_valence_band_top_percent": {"N 2p": 76, "Ca 3d": 10, "U 5f": 6, "Pm 5d": 2, "the rest": 6}, "shares_within_0.3_eV_of_the_conduction_band_bottom_percent": {"U 5f": 80, "Pm 5d": 10, "Ca 3d": 7, "N 2p": 2, "the rest": 1}, "shares_of_the_highest_filled_state_percent": {"N 2p": 79, "Ca 3d": 10, "U 5f": 5, "the rest": 5}, "shares_of_the_lowest_empty_state_percent": {"U 5f": 66, "Pm 5d": 16, "Ca 3d": 14, "N 2p": 2, "U 6d": 1, "the rest": 1}}, "ground_state": {"method": "r²SCAN", "program": "our DFT code", "energy_above_hull_meV_per_atom": 1, "magnetic_order_without_4f_moments": "none"}, "notes_on_the_results": {"notes": ["The remaining notes are on the crystal's structure and ground state.", "The ground state's band edges weren't searched for again with spin–orbit coupling, so its gap with that may be too wide."]}, "run_times": {"this_property": ["Our DFT code, r²SCAN single point with density of states, 2 runs (12 atoms, 5×5×5 k-mesh, 1,210-point k-mesh for the density of states): 29 to 47 s each on 16 vCPUs (Intel Xeon).", "Of these, the runs added for the analysis of the shells (methods run: r²SCAN) used 13 vCPU-minutes.", "Of these, the runs added for the analysis of the band edges (methods run: r²SCAN) used 7.7 vCPU-minutes.", "A calculation may also rest on runs that weren't added for it."]}}